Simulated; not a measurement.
{"formula": "Ti2In5", "space_group": "P4/mbm", "property": "dilute substitutional solute", "of": {"solute": "V"}, "method": {"name": "r²SCAN supercell, relaxed in a fixed cell and corrected for its strain", "program": "dft", "known_error": "In pure non-magnetic metals, plain r²SCAN missed 22 measured heats of solution by 0.13 eV on average and up to 0.5, 32 changes of volume by 0.6 Å³ and up to 3.8, with transition metals' the worst, and 18 bindings with a vacancy by 0.07 eV and up to 0.2, and all three heats at saturation were 0.3 to 0.7 eV too high; no compound was checked; no magnet was checked in this functional."}, "notes": ["One atom of V took the place of one of Ti or In in an antiferromagnetic supercell of 56 atoms that repeats every 11.7 Å, and the atoms were relaxed in the fixed cell. Each of three unlike sites was calculated.", "An element's sites are numbered in the order in which the structure lists them.", "The remaining notes are on the crystal's structure and ground state.", "r²SCAN can give a metal moments that are too large, or that the real one lacks, and can choose the wrong order."], "caution": "Some of these results are doubtful; see the notes after them.", "values": {"heat_of_solution_from_its_element_eV": null, "heat_of_solution_at_saturation_eV": null, "change_of_volume_Å3_per_solute_atom": null}, "structure": {"cell": {"a": 10.025, "c": 3.004}, "sites": [["Ti", "4g", 0.1796, 0.6796, 0], ["In", "2c", 0, 0.5, 0.5], ["In", "8j", 0.0641, 0.207, 0.5]], "relaxed_in": "r²SCAN", "starting_structure": "a measured one from the Crystallography Open Database"}, "ground_state": {"method": "r²SCAN", "program": "dft", "energy_above_hull_meV_per_atom": 0, "magnetic_order": "antiferromagnetic"}, "notes_on_the_results": {"notes": ["With the V on Ti, a check fails. It changes the moments of atoms over 5.1 Å away by up to 0.3 μB, so the supercell has left the crystal's magnetic state. So the numbers below are only as calculated, and none counts as a value.", "Its heat of solution on Ti is −0.14 eV, counted from bcc V (space group Im-3m), so dissolving it gives off heat. That is for the growth of the host that favours the solute most, with a chemical potential, counted from the element at 0 K, of −0.88 eV for Ti, in equilibrium with elemental In. The heat would be 0.58 eV on In1 and 0.81 eV on In2, in the growth that favours each. So those differences needn't be site preferences. The V prefers the site of Ti to that of In1 by 0.96 eV where the host is grown poorest in Ti, and the site of Ti to that of In1 by 0.13 eV where it is poorest in In. At saturation the heat on Ti is 0.23 eV, with chemical potentials, counted from the elements at 0 K, of −0.37 eV for V and −0.88 eV for Ti, in equilibrium with solid V₂In₅ (structure by analogy). That heat depends on how stable solid V₂In₅ really is, for which only a predicted structure was used. The higher the heat at saturation, the less dissolves.", "With the V on Ti, relaxing moves the nearest atoms: 10 In by 0.01 Å inwards; 2 Ti by under 0.01 Å. The V ends 0.02 Å off the site, and as nearest neighbours has 10 In at 2.93 to 3.07 Å and 2 Ti at 3.00 Å. By the cell's stress and the host's bulk modulus, each atom of V would shrink the crystal by 2.4 Å³, or 11% of a mean atom's volume. The V has a moment of 2.12 μB. A real solute's may fluctuate or be screened, which this calculation can't show, and its size and heat depend on it. The cell has a net moment of 1.80 μB, against the solute's.", "On In1 the V would change the volume by −4.0 Å³, has a moment of 2.51 μB, and has 6 In at 2.90 Å and 4 Ti at 2.91 Å. On In2 it would change the volume by −3.5 Å³, has a moment of 2.56 μB, and has 6 In at 2.88 to 3.06 Å and 4 Ti at 2.91 to 3.10 Å.", "No site between the atoms was calculated. Each cell was relaxed again after the V had been pushed 0.3 Å off its place, so that no symmetry could hold it. That gained no more than 0.02 eV. A lower form may still have been missed. Zero-point motion and the entropy of vibrations are left out."]}, "run_times": {"this_property": ["Choice of a supercell: 3 s on 16 vCPUs (AMD EPYC).", "r²SCAN single point, 12 runs (spin-polarised): from 31 s (14 atoms, 500 k-points) to 7.3 min (56 atoms, 5×5×5 k-mesh) on 16 vCPUs, summing to 29 min.", "r²SCAN relaxation in a fixed cell, 10 runs (56 atoms, 3×3×3 k-mesh, spin-polarised): from 71 s (3 steps) to 5.4 min (5 steps) on 16 vCPUs (AMD EPYC), summing to 30 min.", "Together these used 16 vCPU-hours.", "Its runs, timed or not, include those on the perfect crystal, but not any shared ones behind its elements' energies and its competing phases."]}}